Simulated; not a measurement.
{"formula": "YTaO4", "space_group": "I4_1/a", "property": "point defect", "of": {"defect": "Ho on Y's site"}, "method": {"name": "HSE06 supercell at one k-point, with the atoms held where r²SCAN left them after a search in PBEsol, and corrected for its size, with the 4f electrons of Ho held in the core, as many as Ho³⁺ has", "program": "VASP 6.6.1, with our DFT code for the band gap and the permittivities, and pydefect 0.10.1 for the correction", "known_error": "This sort of defect wasn't checked systematically, but donors' levels deeper than 0.1 eV were 0.3 eV from measured ones on average, and anion vacancies' 0.5 eV; any level at which the 4f shell of Ho gains or loses an electron is missing, and so is any charge that needs one."}, "notes": ["Charges from +2 to −2 were calculated, in a supercell of 60 atoms whose images lie 9.9 Å apart. There, at one mean-value k-point, away from Γ, VASP relaxed 17 defect structures with PBEsol, and then, with r²SCAN, the best at each charge that the defect held. A relaxation stops, often at its first step in the second functional, once it is predicted to gain under 4 meV more in the first or 8 meV in the second, and that gain is counted. One that runs out of steps may have up to 50 meV left. The size correction (after Kumagai and Oba) uses a static permittivity of 15 to 21 by axis.", "The 4f electrons of Ho are held in the core, so any band edge, level or trapping that they would bring is left out.", "An electron that might trap itself beside it wasn't sought. This Ho has no valence electron left to give once the defect's charge is 0, so at +2 the further holes are on the host's atoms. Only the nearest neighbours are listed, so longer bonds may be left out.", "In such a compound of Ta, HSE06's gap may be too wide as well as too narrow, and the levels' depths err with it.", "The remaining notes are on the crystal's structure and ground state.", "In a wide-gap oxide of Ti, V, Nb, Ta, Mo or W, the gap in r²SCAN is typically 0 to 15% below the measured edge of absorption, by our tests."], "caution": "Some of these results are doubtful; see the notes after them.", "structure": {"origin_choice": 2, "cell": {"a": 5.198, "c": 10.96}, "sites": [["Y", "4a", 0, 0.25, 0.125], ["Ta", "4b", 0, 0.25, 0.625], ["O", "16f", 0.1793, 0.0015, 0.7156]], "relaxed_in": "r²SCAN", "starting_structure": "a guess, made by putting other elements into another crystal's structure, and relaxing or resizing it with learned potentials"}, "values": {"host_band_gap_eV": 6.06, "stable_charges": null, "transition_levels": [{"charges": "+2/0", "above_valence_band_eV": null, "below_conduction_band_eV": null}]}, "ground_state": {"method": "r²SCAN", "program": "our DFT code", "energy_above_hull_meV_per_atom": 15, "magnetic_order": "none"}, "notes_on_the_results": {"notes": ["VASP then ran HSE06 on three of the defect's structures and on the perfect cell, with the atoms held. Those are the states that were stable in r²SCAN or might become so, and the hybrid hasn't tested any other charge. The valence-band top is the perfect cell's highest level, moved by r²SCAN's step from its k-point to the true top, and the gap of 6.1 eV is HSE06's by our DFT code. These values leave out spin–orbit coupling, which narrows the ground state's gap by 0.02 eV.", "The study in r²SCAN has these doubts. At a charge of +2, but for the move of the valence-band top to HSE06's, holes are bound hardly more deeply than in the perfect crystal, if at all, and may lie on the host. So that charge isn't counted. Whether a charge more positive than 0 is stable isn't known, since that turns on an energy that this method can't give. The hybrid ran only on its structures, so a level beside a charge of +2 isn't settled here either.", "As the Fermi level rises through the gap, the defect's charge seems to go from +2 to 0. (+2/0) isn't settled, and came out 0.67 eV above the valence-band top and 5.39 eV below the conduction-band bottom. It takes more than one electron at once (negative U), and there the charge +1 lies 0.40 eV higher. No negative state was found to be stable in the gap.", "Counting from the valence-band top, the study from r²SCAN's energies, in the same gap, has (+2/0) at 0.56 eV. Not all of that study's levels are settled.", "At a charge of 0, it has 8 O at 2.32 to 2.36 Å, where Y had 8 O at 2.34 to 2.37 Å. At a charge of +2, it has 8 O at 2.24 to 2.43 Å, where Y had 8 O at 2.34 to 2.37 Å, and one O atom has moved 1.1 Å off its site, and two O have formed a bond of 1.51 Å.", "At a charge of +2, HSE06 leaves a force of 1.4 eV/Å, net of any in the perfect cell, on an atom, so that state might gain up to some tenths of an eV by relaxing.", "The remaining notes are on the crystal's structure and ground state.", "The crystal lies 15 meV per atom above another structure of this formula, a measured one (COD 1535553) in space group P2/c."]}, "run_times": {"this_property": ["Our DFT code, r²SCAN single point (12 atoms, 75 k-points): 7 s on 4 vCPUs (Intel Xeon).", "Our DFT code, HSE06 single point with band energies (12 atoms, 32 k-points, bands at 4 k-points): 28 s on 16 vCPUs (Intel Xeon).", "Our DFT code, r²SCAN single point with band energies (12 atoms, 128 k-points, bands at 4 k-points): 9 s on 4 vCPUs (Intel Xeon).", "Our DFT code, r²SCAN DFPT Γ-point phonons, permittivity and Born charges with their ground state (12 atoms, 75 k-points, further k-points of its own for the field's response): 15 s on 16 vCPUs (AMD EPYC).", "pydefect, finite-size charge corrections, 21 runs: 2 to 4 s each on 4 vCPUs, summing to 55 s.", "Its runs, timed or not, include those on the perfect crystal, and the semilocal search for the defect's structures."]}}